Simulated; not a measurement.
{"formula": "La4Mg3Co2", "space_group": "P2/m", "property": "magnetic ordering temperature, exchange couplings and magnons", "method": {"name": "r²SCAN linear response, with a classical Monte Carlo", "program": "The DFT code and UppASD 6.0.2"}, "notes": ["These values belong to the calculated collinear order, which may well not be the real one, and another order would have others.", "The spins are turned slightly, with all the electrons free to relax, and the energy is mapped on E = −Σ J e·e over pairs of unit vectors, so a positive J favours parallel spins.", "The Curie–Weiss temperature is much rougher than an ordering temperature, and can have the wrong sign where couplings compete.", "A coupling's neighbours are the number of such pairs that an atom of its first site has, on average.", "An element's sites are numbered as they come in the structure.", "The remaining notes are on the crystal's structure and ground state.", "r²SCAN puts the magnetic metals Cr, Fe and Co too low in energy beside many of their compounds, so one that has been made can seem unstable, most of all where that element is among its competing phases.", "r²SCAN can give a metal moments that are too large, or that the real one lacks, and can choose the wrong order."], "caution": "Some of these results are doubtful; see the notes after them.", "values": {"neel_temperature_K": 208, "mean_field_temperature_K": 583, "curie_weiss_temperature_K": 563, "model_keeps_the_order": true, "magnon_bandwidth_meV": 510, "mean_spins_by_hirshfeld_partitioning_μB": {"Co": 1.16}, "chief_couplings": [{"pair": "Co–Co", "distance_Å": 2.38, "neighbours": 1, "spins": "parallel", "J_meV": 69.0}, {"pair": "Co–Co", "distance_Å": 3.79, "neighbours": 2, "spins": "parallel", "J_meV": 39.2}, {"pair": "Co–Co", "distance_Å": 4.48, "neighbours": 2, "spins": "parallel", "J_meV": -5.1}, {"pair": "Co–Co", "distance_Å": 6.42, "neighbours": 1, "spins": "opposed", "J_meV": 4.7}, {"pair": "Co–Co", "distance_Å": 7.59, "neighbours": 2, "spins": "parallel", "J_meV": 5.6}, {"pair": "Co–Co", "distance_Å": 7.96, "neighbours": 2, "spins": "parallel", "J_meV": -2.0}, {"pair": "Co–Co", "distance_Å": 9.46, "neighbours": 4, "spins": "opposed", "J_meV": -0.6}]}, "structure": {"cell": {"a": 7.987, "b": 3.795, "c": 8.663, "beta": 110.04}, "sites": [["La", "2m", 0.0961, 0, 0.7192], ["La", "2m", 0.3952, 0, 0.1815], ["Mg", "1b", 0, 0.5, 0], ["Mg", "2n", 0.2998, 0.5, 0.4979], ["Co", "2n", 0.3527, 0.5, 0.902]], "relaxed_in": "r²SCAN", "starting_structure": "a calculated one, made by putting other elements into a structure from the Materials Project or the Crystallography Open Database and relaxing it with the learned potential PET-OMat"}, "ground_state": {"method": "r²SCAN", "program": "dft", "energy_above_hull_meV_per_atom": 55, "magnetic_order": "antiferromagnetic", "kind_of_order_is_decided_in_this_method": false}, "notes_on_the_results": {"notes": ["In this calculation it is a metal. The moments on La1 (0.23 μB) and La2 (0.28 μB) count as induced, and not as spins. Induced moments are by Hirshfeld's partitioning. The spins of Co are given the atoms' own moments, by Hirshfeld's partitioning, since the DFT code's figure for the moment that turns with each is much smaller, or of the other sign. The magnons depend on that choice, and are rough.", "All of one atom's couplings add up to: Co +151 meV. In such a sum each counts as positive where it favours this order. The model fades them out between 12 and 24 Å, and each sum is of the faded ones, though the chief couplings are given whole. In the model, parallel spins lie 2.6 meV per spin above this order, with the structure held.", "In the model this order is stable against every small turn, so no spiral, canting or other order lies lower.", "Moments this small change their size as they turn, which the model leaves out, so the temperatures may be wrong by a factor of two or more.", "The magnons are from linear spin-wave theory without anisotropy, and long waves travel at 19 km/s in the fastest direction. The long waves' speed in the slowest direction couldn't be settled. But the long waves depend too much on distant couplings for that to be given as a value. The higher magnons would be broadened by the electrons' spin flips. The model holds these small moments at a fixed size, so its magnons may be far off.", "The response is on a k-mesh of 192 points, with a smearing of 0.1 eV.", "A metal's distant couplings converge slowly. In our test on 142 metals of up to 16 atoms, by the force theorem, a k-mesh 1.5 times as fine, with the couplings faded out by 36 Å, changed the mean-field temperature by a median 1%. It changed those stiffnesses and magnon speeds that we would give as values by a median 3%, and one in ten by over 14%, and it reversed the order's stability against small turns in 9 of the metals.", "The remaining notes are on the crystal's structure and ground state.", "The magnetic order is undecided, since the lowest states are too close to rank with confidence."]}, "run_times": {"this_property": ["r²SCAN single point (18 atoms, 36 k-points, spin-polarised, light settings): 12 s on 16 vCPUs (AMD EPYC).", "r²SCAN single point with exchange couplings (18 atoms, 192 k-points, spin-polarised): 15 min on 16 vCPUs (Intel Xeon).", "UppASD, classical Heisenberg Monte Carlo temperature scan with the model's ground state and spin waves (4 spins and 928 couplings per cell, supercells of some thousands of spins): 7.2 min on 2 vCPUs (Intel Xeon).", "Together these used 4.4 vCPU-hours."]}}